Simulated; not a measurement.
{"property": "capture of carriers at a defect's level", "host": "wurtzite AlN", "formula": "AlN", "space_group": "P6_3mc", "defect": "Be on a site of Al next to Hf on a site of Al", "symbol": "Be_Al–Hf_Al", "level": "(0/-1)", "series": ["Capture at the levels of Be_Al–Hf_Al in wurtzite AlN", "Capture at the (0/-1) level of Be_Al in wurtzite AlN, alone and with a neighbouring defect", "Capture at the (0/-1) level of Hf_Al in wurtzite AlN, alone and with a neighbouring defect"], "method": "Every value is calculated by DFT, and not measured, in our plane-wave PAW DFT code. Each is under its method's name: the screened hybrid HSE06; DD-r²SCAN, which is r²SCAN with a share of 1/ε∞ = 0.236 of unscreened exact exchange; the middle-range hybrid HISS; or plain r²SCAN, whose gap is too narrow. The cell has 160 sites, on r²SCAN's lattice, with one mean-value k-point and smooth cutoffs centred on 480 eV (HSE06 and HISS) and 510 eV (DD-r²SCAN and r²SCAN). Each charge's start came from a search of many sites, shapes and spins in r²SCAN and HSE06, on an earlier build. HSE06 relaxed those starts. To find two states that a downhill path joins, one charge's structure is then given the other charge and relaxed. Each method relaxed both states at those spins, and followed each along the line through the minima, with closed shells kept unpolarised. Lower electronic states were searched for at both minima's structures, and not at the other points. The points take a looser SCF tolerance than the default, which moved a test's energy by under 0.2 meV. Where the carrier leaves its orbital on the defect, the difference of the two curves is extended as a straight line. Levels have Kumagai and Oba's correction (Phys. Rev. B 89, 195205), and count from that method's own band edges. The ions beyond the cell are added, as a second vibration that a point charge displaces, to the relaxation energies, Huang–Rhys factors, light, barriers and cross-sections. Cross-sections follow Alkauskas, Yan and Van de Walle (Phys. Rev. B 90, 075202), on each method's anharmonic curves. All take HSE06's electron–phonon coupling with the bands within 26 meV of the edge, uncorrected for the cell's charge, and a point charge's Sommerfeld factor at HSE06's harmonic mean mass. That analysis is by our own code. There is no spin–orbit coupling, dispersion term, vibrational entropy or narrowing of the gap by vibrations.", "lab_check": {"result": "This kind missed most of the marks that were set before it was compared with measurements. Only its levels passed. The figures are HSE06's, mostly for Si, Ge and GaN, and no gate oxide or silicon nitride was checked.", "levels": "Passed in HSE06 and DD-r²SCAN, and missed in the other two. 55 of 57 were found, and missed by 0.13 eV on average (10% of the gap), and by up to 0.67. DD-r²SCAN's missed by 0.13, HISS's by 0.18 and r²SCAN's by 0.28. Differences within a host missed by 0.14 eV, which is 90% of their mean size, though those over 0.2 eV had the right sign in 93% of pairs. The only three in oxides (Ga₂O₃ and ZnO) were all about 0.4 eV too shallow (34 to 71% of their depth). HSE06's gaps of GaN and AlN are 8% too narrow, and the other hybrids' 5 to 16% too wide. Oxides' gaps may be further off.", "relaxation_energies": "Missed. 20 were too large by 0.17 eV on average (53% of the measured mean), as an offset and not a factor, and the other hybrids' were larger still. In GaN about 0.07 eV of that comes from how the measured ones are defined. Changes within a host were good to 28%, and those over 0.1 eV had the right sign in 96% of pairs. Ten phonon energies were 37% too low, largely as they leave out the ions beyond the cell.", "light": "Missed. All 16 energies were too low, by 0.45 eV on average (17%; DD-r²SCAN's missed by 12% and HISS's by 11%) and by up to 1.3 in ZnO, though changes over 0.2 eV within a host all had the right sign. Ten widths in GaN were within 11% on average, but their order was unreliable.", "cross_sections": "Missed badly. 30 of 44 got a value. The 16 that release under three times their relaxation energy were off by a median factor of 10, and by up to 10⁵. The other 14 were off by a median factor of about 6,000, and by up to 10¹⁰ or more, nearly all too low, as were all 7 at attractive centres.", "barriers": "Missed. The cross-sections' own had a value for only 11, which missed by 0.02 eV on average, or as much as their size. Of the 16 classical barriers on the curves, 8 were under 0.1 eV, and the rest were 0.12 to 2.3 eV. So a high barrier or a small cross-section here doesn't show that the real capture is slow."}, "known_error": "A random sample, of 69 levels of 25 defects, was repeated in HSE06 in a cell about twice as large, at one k-point. In gaps over 2 eV the levels moved by 0.3% of the gap on average, the relaxation energies by 1.5% of their mean and the barriers by 5% of theirs. In narrower gaps those were 1.3%, 7% and 27%, the last mostly in a few cases. Cross-sections typically moved under twofold, but at worst by over 10⁵ (in Ge). By the later, fuller set of those repeats, about one in nine distances between the minima, and one in seven Huang–Rhys factors, moved by 10% or more. Searching 26 crossings in all coordinates changed their barriers by about 20% of their mean, and lowered 5 by over 0.1 eV. In a small cell, VASP's HSE06 repeated 172 sums of the two relaxation energies to 0.3% of their mean in the wider gaps, and to 0.5% in the narrower. In one more it ended in another electronic state, and was 55% higher. A barrier that rests on an extended curve is rough. Searching 61 defects again, with three times the random moves, found a lower state at 7 of their 183 stable charges (4%).", "definitions": "Q is the mass-weighted distance along the straight line from the higher charge's minimum (x = 0) to the lower's (x = 1). A charge's relaxation energy is its energy at the other's structure above its own minimum. Its phonon energy is from the cell's curvature along Q about that minimum, and its Huang–Rhys factor counts the phonons in its relaxation. A barrier on the curves is the least classical energy at which the two states meet, with the carrier at its band's edge. Tunnelling or a crossing off the line can make a real activation energy far lower, and a repulsive centre's field adds to it. Marcus's is (released − λ)²/4λ, for the mean relaxation energy λ, where the two are within twofold. A capture is inverted if it releases more than the final charge's relaxation energy. Light's energies are vertical ones, between the level and that band's edge. They're given where they lie in the gap and both charges keep the carrier on the defect, and don't show that it glows. A width is at half height, for a Gaussian. It takes one vibration along the line for all those in the cell, and so is narrower than they would give wherever soft and stiff ones both take part. A cross-section is for direct capture by many phonons alone, into one final structure, and is the coefficient over √(3kT/m), with the density-of-states mass. It leaves out capture through excited or hydrogen-like states, other vibrations, Auger capture and light, so a real one can be far larger. The carrier is taken to be in its band, though many oxides trap holes by themselves. A host's atom between the sites, with an empty site beside it, has sometimes just swung aside by about 1 Å, with its bonds whole. A small v is a vacancy.", "notes_with_values_in_HSE06_unless_they_name_another_method": ["Some of these results are doubtful; see the notes after them."], "band_gap_eV": {"HSE06": 5.59, "DD-r²SCAN": 6.65, "HISS": 6.62, "r²SCAN": 4.91}, "level_above_valence_band_eV": {"HSE06": 5.37, "DD-r²SCAN": 5.88, "HISS": 5.92, "r²SCAN": 4.78}, "distance_between_the_minima_u½Å": {"HSE06": 2.12, "DD-r²SCAN": 2.19, "HISS": 2.16, "r²SCAN": 2.15}, "longest_move_of_an_atom_Å": {"HSE06": 0.13, "DD-r²SCAN": 0.13, "HISS": 0.13, "r²SCAN": 0.13}, "part_of_each_relaxation_energy_from_ions_beyond_the_cell_eV": 0.2, "states": [{"charge": 0, "net_spin_μB": 0, "structure_in_HSE06": "One Be lies on a 4-fold site of Al, with 4 N at 1.78 to 1.91 Å. One Hf lies on a 4-fold site of Al, with 5 N at 1.99 to 2.77 Å. Those two atoms are 2.97 Å apart.", "relaxation_energy_eV": {"HSE06": 0.95, "DD-r²SCAN": 1.07, "HISS": 1.04, "r²SCAN": 1.01}, "phonon_energy_meV": {"HSE06": 38, "DD-r²SCAN": 39, "HISS": 39, "r²SCAN": 39}, "Huang_Rhys_factor": {"HSE06": 22.0, "DD-r²SCAN": 24.0, "HISS": 23.0, "r²SCAN": 23.0}}, {"charge": -1, "net_spin_μB": 1, "structure_in_HSE06": "One Be lies on a 4-fold site of Al, with 4 N at 1.76 to 1.95 Å. One Hf lies on a 4-fold site of Al, with 5 N at 2.00 to 2.73 Å. Those two atoms are 2.92 Å apart.", "relaxation_energy_eV": {"HSE06": 0.71, "DD-r²SCAN": 0.83, "HISS": 0.79, "r²SCAN": 0.76}, "phonon_energy_meV": {"HSE06": 34, "DD-r²SCAN": 37, "HISS": 36, "r²SCAN": 36}, "Huang_Rhys_factor": {"HSE06": 17.0, "DD-r²SCAN": 19.0, "HISS": 18.0, "r²SCAN": 17.0}}], "electron_capture": {"reaction": "Be_Al–Hf_Al(0) + e⁻ → Be_Al–Hf_Al(-1)", "centre": "neutral", "energy_released_eV": {"HSE06": 0.23, "DD-r²SCAN": 0.77, "HISS": 0.69, "r²SCAN": 0.13}, "barrier_rests_on_an_extended_curve_in": "DD-r²SCAN", "barrier_on_the_curves_eV": {"DD-r²SCAN": 0.0, "HISS": 0.0}, "Marcus's_barrier_eV": {"HSE06": 0.11, "DD-r²SCAN": 0.01, "HISS": 0.01, "r²SCAN": 0.16}, "absorbed_light_that_frees_the_carrier_eV": {"HSE06": 1.18, "DD-r²SCAN": 1.84, "HISS": 1.73, "r²SCAN": 1.13}, "direct_multiphonon_cross_section_at_300_K_cm²": {"HSE06": 3.1e-17, "DD-r²SCAN": 1.4e-15, "HISS": 1.6e-15, "r²SCAN": 2.8e-18}, "its_range_among_the_hybrids_in_decades": 1.7, "in_HSE06": {"coupling_eV_per_u½Å": 0.016, "coupling_taken_at": "Be_Al–Hf_Al(-1)", "Sommerfeld_factor_at_300_K": 1.0, "coefficient_at_300_K_cm³_per_s": 6.7e-10, "cross_section_cm²": {"150 K": 1.3e-17, "450 K": 5.2e-17}, "its_activation_energy_near_300_K_eV": 0.04}}, "hole_capture": {"reaction": "Be_Al–Hf_Al(-1) + h⁺ → Be_Al–Hf_Al(0)", "centre": "attractive", "energy_released_eV": {"HSE06": 5.37, "DD-r²SCAN": 5.88, "HISS": 5.92, "r²SCAN": 4.78}, "barrier_on_the_curves_eV": {"HSE06": "over 2.5", "DD-r²SCAN": "over 2.5", "HISS": "over 2.5", "r²SCAN": "over 2.5"}, "Marcus's_barrier_eV": {"HSE06": "over 2.5", "DD-r²SCAN": "over 2.5", "HISS": "over 2.5", "r²SCAN": "over 2.5"}, "emitted_light_eV": {"HSE06": 4.42, "DD-r²SCAN": 4.81, "HISS": 4.89, "r²SCAN": 3.77}, "its_width_at_0_K_eV": {"HSE06": 0.54, "DD-r²SCAN": 0.57, "HISS": 0.56, "r²SCAN": 0.55}, "doubts_on_the_cross_section": "In HSE06 the capture releases over three times its relaxation energy, where one vibration gives far too little, and other routes usually take over. An attractive centre often captures much faster through its hydrogen-like states.", "direct_multiphonon_cross_section_at_300_K_cm²": {"HSE06": "under 1e-24", "DD-r²SCAN": "under 1e-24", "HISS": "under 1e-24", "r²SCAN": "under 1e-24"}, "in_HSE06": {"coupling_eV_per_u½Å": 0.006, "coupling_taken_at": "Be_Al–Hf_Al(0)", "Sommerfeld_factor_at_300_K": 16.0}}, "agreement_between_methods": {"the_level_lies": {"in the gap's upper half": "HSE06, DD-r²SCAN, HISS and r²SCAN"}, "the_lower_barrier_on_the_curves_is": {"the electron's": "HSE06, DD-r²SCAN, HISS and r²SCAN"}, "the_electron's_capture_is": {"not inverted": "HSE06, DD-r²SCAN, HISS and r²SCAN"}, "the_hole's_capture_is": {"inverted": "HSE06, DD-r²SCAN, HISS and r²SCAN"}, "range_of_λ_among_the_hybrids_as_percent_of_its_mean": 14}, "atoms_in_HSE06": {"orbital_that_takes_the_carrier": "By Löwdin's projections at x = 0.5 and one k-point, which can make like atoms differ, it has 52% on Hf1 (mostly d), 6% on Al2 (mostly p) and 6% on Al1 (mostly p), and 5% on the half of the atoms that is furthest from the defect.", "bonds_and_near_distances_that_change_most_Å_from_0_to_-1": ["N7–Hf1 2.086 → 2.188", "N6–Hf1 2.031 → 2.130", "N3–Be1 1.840 → 1.764", "Al2–N9 1.865 → 1.917", "Al3–N7 1.913 → 1.865", "N8–Al1 1.865 → 1.910"], "columns": "atom | place at x = 0, in Å from the defect's middle | move to x = 1, in Å | moments at x = 0 and 1, in μB | Bader charges likewise", "nearest_atoms": ["Be1 | 0.80 0.46 -1.16 | 0.03 0.01 0.00 | 0.00 0.01 | 1.72 1.72", "Hf1 | -0.80 -0.46 1.16 | 0.01 0.12 -0.04 | 0.00 0.41 | 2.39 2.04", "N1 | 2.23 -0.45 -1.72 | 0.01 -0.01 -0.02 | 0.00 0.00 | -2.47 -2.48", "N2 | 0.73 2.16 -1.72 | 0.00 0.00 -0.02 | 0.00 0.00 | -2.47 -2.48", "N3 | 0.87 0.50 0.68 | 0.07 0.00 -0.08 | 0.00 0.02 | -2.24 -2.31", "N4 | -0.81 -0.47 -1.61 | -0.01 0.00 0.00 | 0.00 0.00 | -2.45 -2.44", "N5 | -2.52 0.51 0.70 | -0.07 -0.01 -0.07 | 0.00 0.03 | -2.28 -2.35", "N6 | -0.82 -2.44 0.70 | -0.01 0.00 0.04 | 0.00 0.03 | -2.29 -2.35", "N7 | -0.83 -0.48 3.25 | 0.01 -0.04 0.05 | 0.00 0.04 | -2.30 -2.37", "Al1 | 0.76 2.25 1.32 | -0.06 -0.05 0.03 | 0.00 0.08 | 2.48 2.46", "Al2 | -2.42 2.27 1.34 | 0.06 -0.06 0.03 | 0.00 0.09 | 2.48 2.46", "Al3 | -0.83 -2.30 3.84 | 0.00 -0.01 0.00 | 0.00 0.01 | 2.48 2.48", "N8 | 2.31 3.14 0.75 | -0.02 -0.02 0.02 | 0.00 0.00 | -2.48 -2.48", "N9 | -3.96 3.14 0.75 | 0.03 -0.02 0.02 | 0.00 0.00 | -2.48 -2.48"]}, "curves_in_HSE06": {"columns": "x | Q in u½Å | the cell's energy in eV above its own minimum, of Be_Al–Hf_Al(0) | of Be_Al–Hf_Al(-1). Brackets mark a point that the curve leaves out, as one charge's electrons are changing their state there or before it, and a dash one that wasn't obtained.", "points": ["-1.82 | -3.84 | 2.601 | –", "-1.34 | -2.83 | 1.402 | –", "-0.88 | -1.86 | 0.603 | –", "-0.43 | -0.91 | 0.142 | (0.854)", "0.00 | 0.00 | 0.000 | 0.509", "0.25 | 0.53 | 0.048 | 0.312", "0.50 | 1.06 | 0.190 | 0.147", "0.75 | 1.59 | 0.425 | 0.038", "1.00 | 2.12 | 0.751 | 0.000", "1.48 | 3.13 | 1.629 | 0.155", "1.94 | 4.10 | 2.763 | 0.610", "2.41 | 5.09 | 4.220 | 1.406", "2.90 | 6.13 | 6.051 | 2.603"]}, "host_crystal": {"primitive_cell_Å": ["3.1071 0.0000 0.0000", "-1.5536 2.6908 0.0000", "0.0000 0.0000 4.9789"], "supercell_matrix": [[-4, 0, 0], [1, -2, 2], [2, 5, 0]], "nearest_image_Å": 12.4, "means_over_directions_in_r²SCAN": {"optical_permittivity": 4.24, "static_permittivity": 8.23, "mean_longitudinal_optical_phonon_meV": 113}, "masses_of_one_band_and_valley_in_HSE06": {"electron": {"density_of_states": 0.3, "harmonic_mean": 0.3}, "hole": {"density_of_states": 1.6, "harmonic_mean": 0.64}}}, "notes_on_the_results": {"notes_with_values_in_HSE06_unless_they_name_another_method": ["In DD-r²SCAN and r²SCAN the carrier changes its orbital on the defect between the minima. The curves keep to one orbital, so barriers beyond that change are less sure."]}, "run_times": ["HSE06 relaxation and search for lower electronic states in our DFT code, 3 runs (160 atoms): 16 to 22 s each on one H100.", "HSE06 in our DFT code: both charges' relaxations, the points of both curves, and the searches for lower electronic states (160 atoms): 121 s on one H100.", "HSE06 relaxation of the perfect supercell, and band edges in the primitive cell, in our DFT code (160 atoms): 16 s on one H200.", "HSE06 electron–phonon couplings with the band edges in our DFT code (160 atoms): 107 s on one H100.", "DD-r²SCAN in our DFT code: both charges' relaxations, the points of both curves, and the searches for lower electronic states (160 atoms): 210 s on one H100.", "DD-r²SCAN relaxation of the perfect supercell, and band edges in the primitive cell, in our DFT code (160 atoms): 17 s on one H200.", "HISS in our DFT code: both charges' relaxations, the points of both curves, and the searches for lower electronic states (160 atoms): 188 s on one H100.", "HISS relaxation of the perfect supercell, and band edges in the primitive cell, in our DFT code (160 atoms): 34 s on one H200.", "r²SCAN in our DFT code: both charges' relaxations, the points of both curves, and the searches for lower electronic states (160 atoms): 497 s on 32 vCPUs (AMD EPYC 9755).", "r²SCAN relaxation of the perfect supercell, and band edges in the primitive cell, in our DFT code (160 atoms): 12 s on one H200."]}